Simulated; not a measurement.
{"formula": "Y6GeP2S3", "space_group": "C2/m", "property": "Bader charges", "method": {"name": "r²SCAN, with Bader's analysis of the density", "program": "our DFT code", "known_error": "In our tests on over 100 crystals, our DFT code's and VASP's mean charges of an element differed by 0.01 e in the median, and by about 0.3 e at most, in perchlorates, where our DFT code's match a calculation with all the electrons."}, "notes": ["Sites are numbered by element in the order of the structure's list, and are given only where an element's atoms differ by 0.05 e or more.", "A Bader charge is not an oxidation state: in a salt it's usually smaller, and in an alloy it also counts how the atoms share the space.", "Our own script averages the atoms' charges, and gives any maximum of the density on a bond between two like atoms of a non-metal or metalloid to those atoms.", "Electrons between the atoms, as in an electride, count as an atom's unless the density has a maximum there."], "structure": {"cell": {"a": 17.423, "b": 3.997, "c": 7.994, "beta": 103.2}, "sites": [["Y", "4i", 0.1655, 0, 0.0884], ["Y", "4i", 0.1689, 0, 0.5783], ["Y", "4i", 0.4985, 0, 0.7515], ["Ge", "2a", 0, 0, 0], ["P", "4i", 0.3326, 0, 0.6652], ["S", "2c", 0, 0, 0.5], ["S", "4i", 0.3325, 0, 0.1679]], "relaxed_in": "r²SCAN", "starting_structure": "a calculated one from the Alexandria database"}, "values": {"mean_charges_e": {"Y": 1.8, "Ge": -2.08, "P": -1.99, "S": -1.57}, "charges_of_unlike_sites_e": {"Y1": 1.8, "Y2": 1.83, "Y3": 1.77}, "mean_basin_volumes_Å3": {"Y": 15.3, "Ge": 32.4, "P": 30.3, "S": 28.6}}, "ground_state": {"method": "r²SCAN", "program": "our DFT code", "energy_above_hull_meV_per_atom": 11, "magnetic_order": "none"}, "run_times": {"this_property": ["Our DFT code, r²SCAN single point with Bader charges (12 atoms, 405 k-points): 16 s on 16 vCPUs (AMD EPYC)."]}}